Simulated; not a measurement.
{"formula": "La6IrSe5", "space_group": "C2/m", "property": "Mössbauer parameters", "of": {"nucleus": "193Ir"}, "method": {"name": "r²SCAN+rVV10", "program": "dft", "known_error": "These runs use the DFT code's usual PAW data, as the ground state did."}, "notes": ["The hyperfine field rests on the calculated magnetic order, leaves out its orbital and dipolar parts, which can be as large, and isn't given as a value. It has hardly been tested at this nucleus, and may be several times off.", "Spin–orbit coupling is left out, which can move the gradients at and beside Ir. In our tests it moved some heavy elements' by next to nothing, and Bi's in Bi₂Se₃ by over half.", "The gradients are those of the magnetic state, whose order, uneven filling of the orbitals or slight distortion can give a site a gradient or an asymmetry that the structure's symmetry forbids."], "caution": "The crystal's structure or ground state is in some doubt; see the notes after the results.", "values": {"sites": {"Ir": {"isomer_shift_mm_per_s": 3.55, "quadrupole_splitting_mm_per_s": -0.98, "Vzz_1e21_V_per_m2": -6.16, "asymmetry": 0.45, "Vzz_axis": "towards a neighbouring La", "contact_hyperfine_field_T": null}}}, "structure": {"cell": {"a": 7.49, "b": 12.913, "c": 7.448, "beta": 109.58}, "sites": [["La", "4i", 0.2371, 0, 0.757], ["La", "8j", 0.2377, 0.1585, 0.2388], ["Ir", "2a", 0, 0, 0], ["Se", "2d", 0, 0.5, 0.5], ["Se", "4g", 0, 0.3341, 0], ["Se", "4h", 0, 0.1743, 0.5]], "relaxed_in": "r²SCAN+rVV10", "starting_structure": "a calculated one from the Alexandria database"}, "ground_state": {"method": "r²SCAN+rVV10", "program": "dft", "energy_above_hull_meV_per_atom": 0, "magnetic_order": "ferromagnetic", "kind_of_order_is_decided_in_this_method": false}, "notes_on_the_results": {"notes": ["The parameters are for atoms at rest. Velocities are for the γ ray of 73 keV. The splitting has the sign of eQVzz, for the ground level's tabulated quadrupole moment Q of +751 mb (Stone, IAEA, INDC(NDS)-0833, 2021).", "At Ir, a coarser mesh of k-points changes the quadrupole splitting by 0.06 mm/s.", "At Ir the calculation gives a contact hyperfine field of −37.0 T, counted as positive along the crystal's net spin moment.", "By Löwdin's projections in the DFT code, Ir's d orbitals hold 8.05 electrons, and dxy + dx²−y² − (dxz + dyz)/2 − dz² is 0.00, with z along the axis of Vzz. These counts move charge from anions to cations, so they compare only between sites with like neighbours, and to about 0.03 electron. A positive imbalance makes Vzz more positive, but uneven p orbitals, which aren't counted, often outweigh it.", "The isomer shift is against Ir metal, from the density at the nucleus by a straight line that is fitted to the measured shifts of 7 sites. So few sites make the known error itself unsure, and five of them are complex ions, which we calculated in salts of our own choice.", "The remaining notes are on the crystal's structure and ground state.", "The magnetic order is undecided, since the lowest states are too close to rank with confidence. DFT often gives a metal weak moments that the real one lacks, so this one's may not be real."]}, "run_times": {"this_property": ["r²SCAN+rVV10 single point with electric field gradients (12 atoms, 576 k-points, spin-polarised): 5.3 min on 16 vCPUs (Intel Xeon).", "r²SCAN+rVV10 single point with electric field gradients on a coarser k-mesh as a check (12 atoms, 288 k-points, spin-polarised): 84 s on 16 vCPUs (Intel Xeon).", "r²SCAN+rVV10 single point (12 atoms, 288 k-points, spin-polarised): 1.7 min on 16 vCPUs (AMD EPYC).", "Together these used 2.2 vCPU-hours."]}}